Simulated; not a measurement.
{"formula": "SrAg8Zn4", "space_group": "I4/mmm", "property": "Bader charges", "method": {"name": "r²SCAN, with Bader's analysis of the density", "program": "our DFT code", "known_error": "In our tests on over 100 crystals, our DFT code's and VASP's mean charges of an element differed by 0.01 e in the median, and by about 0.3 e at most, in perchlorates, where our DFT code's match a calculation with all the electrons."}, "notes": ["Sites are numbered by element in the order of the structure's list, and are given only where an element's atoms differ by 0.05 e or more.", "A Bader charge is not an oxidation state: in a salt it's usually smaller, and in an alloy it also counts how the atoms share the space.", "Our own script averages the atoms' charges, and gives any maximum of the density on a bond between two like atoms of a non-metal or metalloid to those atoms.", "Electrons between the atoms, as in an electride, count as an atom's unless the density has a maximum there."], "structure": {"cell": {"a": 9.401, "c": 5.241}, "sites": [["Sr", "2a", 0, 0, 0], ["Ag", "8i", 0.3499, 0, 0], ["Ag", "8j", 0.2773, 0.5, 0], ["Zn", "8f", 0.25, 0.25, 0.25]], "relaxed_in": "r²SCAN", "starting_structure": "a calculated one from the Open Quantum Materials Database"}, "values": {"mean_charges_e": {"Sr": 1.41, "Ag": -0.25, "Zn": 0.14}, "charges_of_unlike_sites_e": {"Ag1": -0.18, "Ag2": -0.31}, "mean_basin_volumes_Å3": {"Sr": 18.2, "Ag": 19.5, "Zn": 14.4}}, "ground_state": {"method": "r²SCAN", "program": "our DFT code", "energy_above_hull_meV_per_atom": 0, "magnetic_order": "none"}, "run_times": {"this_property": ["Our DFT code, r²SCAN single point with Bader charges (13 atoms, 384 k-points): 45 s on 4 vCPUs (AMD EPYC)."]}}